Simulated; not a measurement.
{"formula": "BP", "crystal": "BP", "space_group": "F-43m", "property": "how much a point defect lowers the lattice thermal conductivity", "of": {"defect": "Y on B's site", "site": "4a (0, 0, 0)", "charge": 0, "unpaired_electrons": 0, "guest's_distance_from_that_site_in_r²SCAN_Å": 0.85, "masses_amu": {"Y": 88.9, "B": 10.8}, "1e20_per_cm3_as_percent_of_the_atoms": 0.12}, "series": ["Defects on B's site in BP, at a charge of 0, as scatterers of heat", "Y on B's site in BP, at each charge, as a scatterer of heat", "Y on B's site in different crystals, at a charge of 0, as a scatterer of heat"], "method": {"programs": "VASP 6.6.1 for the forces, phono3py 4.13 for three-phonon scattering and the Boltzmann equation, FourPhonon 1.3 for four-phonon scattering, and our own scripts for the sum over the three lowest branches, isotope scattering (by Tamura's formula), relaxations, force constants and T-matrix", "steps": ["The defect's spin and starting structure were taken from a separate search of ours in VASP, among several structures. By that search's energies in r²SCAN, set against HSE06's band edges, this is its stable charge for Fermi levels from 0.38 to 1.96 eV above the valence-band top, in a gap of 1.96 eV.", "It was relaxed in r²SCAN in supercells of 64 and 216 sites, and from r²SCAN's structure in HSE06 and in PBEsol in 64, each at that method's own lattice constants. Since one k-point can distort a defect in the small supercell, r²SCAN relaxed it there with 4 symmetric ones, and the force that one alone then leaves was taken out of the other two methods' relaxations. Its distances and stretching constants are given for the large supercell in r²SCAN, and for the small one in the other two.", "In each of those, force constants were calculated for the guest and its first neighbours, and for any far-moved or spin-bearing atoms and their neighbours, by moves of ±0.02 Å, with symmetry used for equivalent atoms. In r²SCAN's small supercell that was done for the nearest 20 atoms, out to about the second neighbours, and every method takes the outer ones' part from there. HSE06 and PBEsol take the change from the small supercell to the large one from r²SCAN. Further out, to about 9 Å, the change in the force constants comes from the defect's strain and the pure crystal's third-order constants.", "Each phonon's rate of scattering is the T-matrix's, which holds to all orders for one defect in an endless crystal (after Mingo and others, 2010). It's averaged over the defect's orientations, multiplied by the concentration, and added to the phonon's other rates. A rate that is given for a frequency is a weighted mean over the phonons within about 12% of it, each scaled to it as the fourth power (or within about 20% and as the square, for the pure crystal's). So near a sharp resonance it can be far from the rate at that very frequency. Mass and bonds interfere, so their separate parts don't add up to the whole. A resonance here is a frequency at which one scattering channel's phase shift rises through an odd multiple of π/2, where that channel scatters as strongly as it can. It may be sharp or very broad, and is counted only if the shift goes on by at least 0.1π before it falls back. The shifts are found with the crystal's spectrum smoothed over about 0.2% of its highest frequency, so a resonance that needs a sharper feature of that spectrum, such as a flat band's edge, isn't counted. In 200 tests on coarser grids of frequencies and wavevectors, 96% gave the same result within 3%. In the others the lowest resonance moved by up to 60%, or was found on only one grid.", "The pure crystal was relaxed in each method, at 0 K and with no thermal expansion. HSE06's was relaxed in r²SCAN with the hybrid's change in the forces and stress added, as found in a supercell of 64 atoms.", "Its harmonic force constants come from moving each atom by ±0.02 Å, in r²SCAN in a supercell of 216 atoms. HSE06's and PBEsol's are those, plus the method's own difference from r²SCAN in 64 atoms. Each supercell has one k-point, away from Γ, and a cutoff of 420 eV. The dipoles' long-range part has VASP's Born charges in PBEsol, and the electronic permittivity in r²SCAN from our DFT code.", "Its third- and fourth-order constants were fitted to the forces in small, randomly shaken supercells, in r²SCAN and in PBEsol. HSE06 has no fit of its own. It takes r²SCAN's, with the third order multiplied by 1.04, the ratio of the two methods' cubic forces in one shaken supercell.", "The conductivity is the lattice's alone, with three-phonon, four-phonon and natural isotope scattering, and is a mean over directions unless one is named. Relaxation times were summed over a mesh of 29,791 wavevectors, except in the three lowest branches, which our own script summed over 6,000 distinct ones that crowd towards Γ. There the three- and four-phonon rates are interpolated, with the three-phonon ones near Γ calculated on meshes two and four times as fine. For longer waves than were calculated, both are taken to fall as the square of the frequency. What the full solution of the Boltzmann equation adds to the relaxation times' result was taken from a mesh of 9,261 wavevectors, and the tunnelling between branches was added."], "known_error": "This method missed our pass mark against measurements at 300 K. For 11 impurities that give few free carriers, r²SCAN's added thermal resistivity is typically off by a factor of 1.6, either way, where the mark was 1.5. The worst three are off by 2.5 to 3, and the conductivity itself typically by 22%. Of 21 pairs of their samples that differ clearly, 15 are in the right order. A twelfth impurity gave no result. The change in the force constants is cut off beyond the nearest atoms, in every method alike. Against r²SCAN's own forces for a frozen sound wave, on ten dopants, that put the bonds' part of the scattering off by about 10% in the middle of the acoustic band, and by a typical factor of 1.5 (2.7 at worst) at the lowest frequencies tested, either way. Against published calculations of 12 defects, r²SCAN's added resistivity is within 40% for nine. For three shallow dopants it's about two to four times smaller than theirs, which we haven't explained."}, "results": {"r²SCAN": {"mean_conductivity_at_300_K_W_per_m_K": {"pure": 452, "1e17 per cm³": 446, "1e18 per cm³": 414, "1e19 per cm³": 286, "1e20 per cm³": 110, "1e21 per cm³": 33.8}, "defects_per_cm3_that_lower_it_by": {"a tenth": 1.3e+18, "half": 2e+19}, "with_1e20_defects_per_cm3": {"fall_at_300_K_percent": 76, "added_thermal_resistivity_at_300_K_m_K_per_kW": 6.9, "conductivity_at_300_K_with_part_of_the_scattering_W_per_m_K": {"the change of mass alone": 147, "the change of the bonds alone": 140}, "other_conductivities_W_per_m_K": {"at 200 K": {"pure": 903, "with_defects": 160}, "at 400 K": {"pure": 297, "with_defects": 88.9}, "at 600 K": {"pure": 177, "with_defects": 68.2}, "with boundaries that limit free paths to 20 nm, at 300 K": {"pure": 34.1, "with_defects": 23.8}, "with boundaries that limit free paths to 100 nm, at 300 K": {"pure": 105, "with_defects": 46.6}, "with boundaries that limit free paths to 1000 nm, at 300 K": {"pure": 272, "with_defects": 68.0}}, "below_which_half_of_the_heat_is_carried_by_relaxation_times_at_300_K": {"frequency_THz": {"pure": 5.7}, "free_path_nm": {"pure": 540}}, "mean_scattering_rates_of_phonons_at_300_K_per_ns": {"1.5 THz": {"by_the_defects": 0.73, "by_their_mass_alone": 0.25, "by_their_bonds_alone": 0.24, "in_the_pure_crystal": 2.3}, "2 THz": {"by_the_defects": 5.4, "by_their_mass_alone": 0.92, "by_their_bonds_alone": 0.82, "in_the_pure_crystal": 4.8}, "3 THz": {"by_the_defects": 71, "by_their_mass_alone": 7.4, "by_their_bonds_alone": 9.9, "in_the_pure_crystal": 7.2}, "4 THz": {"by_the_defects": 120, "by_their_mass_alone": 58, "by_their_bonds_alone": 100, "in_the_pure_crystal": 6.8}, "6 THz": {"by_the_defects": 130, "by_their_mass_alone": 210, "by_their_bonds_alone": 130, "in_the_pure_crystal": 15}, "8 THz": {"by_the_defects": 170, "by_their_mass_alone": 81, "by_their_bonds_alone": 150, "in_the_pure_crystal": 36}}}, "lowest_resonance": {"frequency_THz": 2.6}, "the_guest's_neighbours": [{"to": "3 P", "distance_Å": 2.42, "stretching_constant_eV_per_Å2": 15.1}, {"to": "3 B", "distance_Å": 2.65, "stretching_constant_eV_per_Å2": 2.8}, {"to": "1 P", "distance_Å": 2.76, "stretching_constant_eV_per_Å2": 5.7}], "B's_neighbours_in_the_pure_crystal": [{"to": "4 P", "distance_Å": 1.96, "stretching_constant_eV_per_Å2": 9.3}], "principal_stiffnesses_against_moving_that_atom_alone_eV_per_Å2": {"Y": [9.4, 25.7, 25.7], "B in the pure crystal": [19.9, 19.9, 19.9]}}, "HSE06": {"mean_conductivity_at_300_K_W_per_m_K": {"pure": 513, "1e17 per cm³": 507, "1e18 per cm³": 468, "1e19 per cm³": 313, "1e20 per cm³": 116, "1e21 per cm³": 36.4}, "defects_per_cm3_that_lower_it_by": {"a tenth": 1.2e+18, "half": 1.8e+19}, "with_1e20_defects_per_cm3": {"fall_at_300_K_percent": 77, "added_thermal_resistivity_at_300_K_m_K_per_kW": 6.7, "conductivity_at_300_K_with_part_of_the_scattering_W_per_m_K": {"the change of mass alone": 160, "the change of the bonds alone": 151}, "other_conductivities_W_per_m_K": {"at 200 K": {"pure": 1010, "with_defects": 170}, "at 400 K": {"pure": 339, "with_defects": 94.2}, "at 600 K": {"pure": 202, "with_defects": 72.7}, "with boundaries that limit free paths to 20 nm, at 300 K": {"pure": 35.3, "with_defects": 24.5}, "with boundaries that limit free paths to 100 nm, at 300 K": {"pure": 112, "with_defects": 48.1}, "with boundaries that limit free paths to 1000 nm, at 300 K": {"pure": 305, "with_defects": 70.2}}, "below_which_half_of_the_heat_is_carried_by_relaxation_times_at_300_K": {"frequency_THz": {"pure": 5.9}, "free_path_nm": {"pure": 550}}, "mean_scattering_rates_of_phonons_at_300_K_per_ns": {"1.5 THz": {"by_the_defects": 0.75, "by_their_mass_alone": 0.24, "by_their_bonds_alone": 0.24, "in_the_pure_crystal": 2.2}, "2 THz": {"by_the_defects": 6.7, "by_their_mass_alone": 0.89, "by_their_bonds_alone": 0.84, "in_the_pure_crystal": 4.2}, "3 THz": {"by_the_defects": 42, "by_their_mass_alone": 7.1, "by_their_bonds_alone": 20, "in_the_pure_crystal": 6.2}, "4 THz": {"by_the_defects": 160, "by_their_mass_alone": 55, "by_their_bonds_alone": 38, "in_the_pure_crystal": 6.6}, "6 THz": {"by_the_defects": 130, "by_their_mass_alone": 210, "by_their_bonds_alone": 120, "in_the_pure_crystal": 12}, "8 THz": {"by_the_defects": 170, "by_their_mass_alone": 82, "by_their_bonds_alone": 150, "in_the_pure_crystal": 32}}}, "lowest_resonance": {"frequency_THz": 2.5}, "the_guest's_neighbours": [{"to": "3 P", "distance_Å": 2.4, "stretching_constant_eV_per_Å2": 15.7}, {"to": "3 B", "distance_Å": 2.61, "stretching_constant_eV_per_Å2": 3.1}, {"to": "1 P", "distance_Å": 2.76, "stretching_constant_eV_per_Å2": 5.6}], "B's_neighbours_in_the_pure_crystal": [{"to": "4 P", "distance_Å": 1.96, "stretching_constant_eV_per_Å2": 10.1}], "principal_stiffnesses_against_moving_that_atom_alone_eV_per_Å2": {"Y": [9.8, 26.0, 26.0], "B in the pure crystal": [21.0, 21.0, 21.0]}}, "PBEsol": {"mean_conductivity_at_300_K_W_per_m_K": {"pure": 475, "1e17 per cm³": 469, "1e18 per cm³": 433, "1e19 per cm³": 289, "1e20 per cm³": 108, "1e21 per cm³": 33.8}, "defects_per_cm3_that_lower_it_by": {"a tenth": 1.2e+18, "half": 1.8e+19}, "with_1e20_defects_per_cm3": {"fall_at_300_K_percent": 77, "added_thermal_resistivity_at_300_K_m_K_per_kW": 7.2, "conductivity_at_300_K_with_part_of_the_scattering_W_per_m_K": {"the change of mass alone": 150, "the change of the bonds alone": 140}, "other_conductivities_W_per_m_K": {"at 200 K": {"pure": 938, "with_defects": 158}, "at 400 K": {"pure": 314, "with_defects": 87.3}, "at 600 K": {"pure": 187, "with_defects": 67.0}, "with boundaries that limit free paths to 20 nm, at 300 K": {"pure": 33.5, "with_defects": 23.4}, "with boundaries that limit free paths to 100 nm, at 300 K": {"pure": 104, "with_defects": 45.6}, "with boundaries that limit free paths to 1000 nm, at 300 K": {"pure": 280, "with_defects": 66.3}}, "below_which_half_of_the_heat_is_carried_by_relaxation_times_at_300_K": {"frequency_THz": {"pure": 5.5}, "free_path_nm": {"pure": 600}}, "mean_scattering_rates_of_phonons_at_300_K_per_ns": {"1.5 THz": {"by_the_defects": 1.2, "by_their_mass_alone": 0.28, "by_their_bonds_alone": 0.31, "in_the_pure_crystal": 2.5}, "2 THz": {"by_the_defects": 140, "by_their_mass_alone": 1.0, "by_their_bonds_alone": 1.3, "in_the_pure_crystal": 4.5}, "3 THz": {"by_the_defects": 25, "by_their_mass_alone": 8.9, "by_their_bonds_alone": 300, "in_the_pure_crystal": 5.9}, "4 THz": {"by_the_defects": 150, "by_their_mass_alone": 79, "by_their_bonds_alone": 23, "in_the_pure_crystal": 6.4}, "6 THz": {"by_the_defects": 160, "by_their_mass_alone": 140, "by_their_bonds_alone": 150, "in_the_pure_crystal": 13}, "8 THz": {"by_the_defects": 150, "by_their_mass_alone": 73, "by_their_bonds_alone": 130, "in_the_pure_crystal": 41}}}, "lowest_resonance": {"frequency_THz": 2.2}, "the_guest's_neighbours": [{"to": "3 P", "distance_Å": 2.42, "stretching_constant_eV_per_Å2": 14.4}, {"to": "3 B", "distance_Å": 2.6, "stretching_constant_eV_per_Å2": 3.2}, {"to": "1 P", "distance_Å": 2.77, "stretching_constant_eV_per_Å2": 5.2}], "B's_neighbours_in_the_pure_crystal": [{"to": "4 P", "distance_Å": 1.96, "stretching_constant_eV_per_Å2": 9.5}], "principal_stiffnesses_against_moving_that_atom_alone_eV_per_Å2": {"Y": [9.7, 24.2, 24.2], "B in the pure crystal": [19.6, 19.6, 19.6]}}}, "agreement": "At 300 K, 1e20 of these defects per cm³ lower the mean conductivity by 76% in r²SCAN, 77% in HSE06 and 77% in PBEsol. So the methods agree closely on the added resistivity, whose largest value is 1.08 times the smallest. Beside that of the B that it replaces, the guest's mean stiffness is 2% higher in r²SCAN, 2% lower in HSE06 and 1% lower in PBEsol. In every method the changes of mass and of the bonds scatter about equally. The lowest resonance is at 2.6 THz in r²SCAN, 2.5 THz in HSE06 and 2.2 THz in PBEsol.", "structure": {"host": {"cell_in_Å": {"r²SCAN": {"a": 4.532}, "HSE06": {"a": 4.516}, "PBEsol": {"a": 4.521}}, "sites_in_r²SCAN": [["B", "4a", 0.0, 0.0, 0.0], ["P", "4c", 0.25, 0.25, 0.25]], "starting_structure": "a measured one from the Crystallography Open Database"}, "the_guest's_place_in_r²SCAN_as_fractions_of_the_cell": [0.893, 0.109, 0.107], "nearby_atoms_in_r²SCAN_in_Å_from_the_guest_with_x_along_a_and_y_in_the_plane_of_a_and_b": [["Y", 0.0, 0.0, 0.0], ["P", 2.04, 0.91, 0.92], ["P", -0.92, -2.05, 0.92], ["P", -0.92, 0.91, -2.04], ["B", -1.84, 1.83, -0.55], ["B", 0.55, 1.83, 1.84], ["B", -1.84, -0.56, 1.84], ["P", 1.59, -1.6, -1.59], ["P", -0.62, 2.91, 0.62], ["P", -2.92, 0.61, 0.62], ["P", -0.62, 0.61, 2.92], ["B", 2.86, 1.87, -0.51], ["B", -1.87, -0.52, -2.86], ["B", 0.51, 1.87, -2.86], ["B", 2.86, -0.52, 1.87], ["B", -1.87, -2.87, -0.51], ["B", 0.51, -2.87, 1.87]]}, "notes": {"on all the methods": ["These values are for this defect alone, spread at random, with no clusters or precipitates. The higher concentrations may be far more than the crystal can dissolve.", "In r²SCAN the guest has moved 0.8 Å off the site of the B that it replaces, so it isn't a plain substitution.", "Spin–orbit coupling is left out.", "In r²SCAN, the added resistivity at 1e20 per cm³ changes by 0.47% without the finest mesh of wavevectors, by relaxation times, and by 0.4% if the second neighbours' own force constants come from the strain alone.", "In the small supercell, one k-point leaves a force of up to 0.35 eV/Å in r²SCAN on the structure that was relaxed with several. So the defect feels its periodic images strongly there, and the other methods' differences from r²SCAN are less sure.", "The pure crystal's own force constants and scattering rates were calculated once beforehand, in 77 core-hours, which the runs below leave out."], "on PBEsol": ["Left free, it lost some of the symmetry of r²SCAN's structure in the small supercell, but gained under 1 meV by that. The single k-point lacks that symmetry too and is the likely cause, so it was relaxed again with the symmetry held, and that is the structure used."]}, "run_times": ["r²SCAN relaxation in VASP, 2 runs (64 atoms): 299 to 518 s each on 32 vCPUs (Intel Xeon).", "r²SCAN relaxation in VASP, 2 runs (64 to 216 atoms): 38 to 733 s each on 16 vCPUs (AMD EPYC, Intel Xeon).", "r²SCAN force constants in VASP, 6 runs (64 to 216 atoms): 877 to 1,547 s each on 16 vCPUs (AMD EPYC).", "the change in the force constants, and the supercell's stability, 4 runs: 1 to 2 s each on 4 vCPUs (AMD EPYC).", "the change in the force constants, matched between the supercells, 3 runs: 2 s each on 4 vCPUs (AMD EPYC, Intel Xeon).", "the T-matrix, and the Boltzmann equation in phono3py, 3 runs: 372 to 404 s each on 16 vCPUs (AMD EPYC).", "the scattering's phase shifts, for any resonances, 3 runs: 63 to 86 s each on 16 vCPUs (AMD EPYC, Intel Xeon).", "HSE06 relaxation in VASP (64 atoms): 246 s on 16 vCPUs (AMD EPYC).", "HSE06 force constants in VASP (64 atoms): 1,614 s on 16 vCPUs (AMD EPYC).", "PBEsol relaxation in VASP, 2 runs (64 atoms): 73 to 80 s each on 16 vCPUs (AMD EPYC).", "PBEsol force constants in VASP (64 atoms): 305 s on 16 vCPUs (AMD EPYC)."]}